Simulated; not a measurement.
{"formula": "Sr3Pd3Ga", "space_group": "C2/m", "property": "electric field gradients and quadrupole couplings", "method": {"name": "r²SCAN", "program": "our DFT code", "known_error": "In our tests on 74 crystals, 83 quadrupole couplings of various elements lay typically 10% from the measured ones, and within 25% four times in five, though small ones can be far off."}, "notes": ["The gradients are for atoms at rest. Vzz is the tensor's principal value of largest size. A coupling is the size of eQVzz/h, for the isotope's tabulated quadrupole moment Q (Stone, IAEA, INDC(NDS)-0833, 2021). A site's number counts its element's sites in the structure's order."], "caution": "Some of these results are doubtful; see the notes after them.", "structure": {"cell": {"a": 11.393, "b": 4.411, "c": 15.293, "beta": 111.11}, "sites": [["Sr", "4i", 0.0256, 0, 0.3834], ["Sr", "4i", 0.101, 0, 0.9237], ["Sr", "4i", 0.2463, 0, 0.2301], ["Pd", "4i", 0.3528, 0, 0.46], ["Pd", "4i", 0.3916, 0, 0.9212], ["Pd", "4i", 0.4385, 0, 0.7557], ["Ga", "4i", 0.2589, 0, 0.5956]], "relaxed_in": "r²SCAN", "starting_structure": "a calculated one from the Alexandria database"}, "values": {"sites": {"Sr1": {"Vzz_1e21_V_per_m2": 5.03, "asymmetry": 0.48, "isotope": "87Sr", "quadrupole_coupling_size_MHz": 37.1, "highest_NQR_line_MHz": 6.06}, "Sr2": {"Vzz_1e21_V_per_m2": -2.22, "asymmetry": 0.68, "isotope": "87Sr", "quadrupole_coupling_size_MHz": 16.3, "highest_NQR_line_MHz": 2.62}, "Sr3": {"Vzz_1e21_V_per_m2": 2.36, "asymmetry": 0.22, "isotope": "87Sr", "quadrupole_coupling_size_MHz": 17.4, "highest_NQR_line_MHz": 2.9}, "Pd1": {"Vzz_1e21_V_per_m2": 3.64, "asymmetry": 0.77, "isotope": "105Pd", "quadrupole_coupling_size_MHz": 58.0, "highest_NQR_line_MHz": 15.9}, "Pd2": {"Vzz_1e21_V_per_m2": 7.14, "asymmetry": 0.58, "isotope": "105Pd", "quadrupole_coupling_size_MHz": 114, "highest_NQR_line_MHz": 32.3}, "Pd3": {"Vzz_1e21_V_per_m2": 7.27, "asymmetry": 0.77, "isotope": "105Pd", "quadrupole_coupling_size_MHz": 116, "highest_NQR_line_MHz": 31.9}, "Ga": {"Vzz_1e21_V_per_m2": 3.09, "asymmetry": 0.25, "Vzz_axis": "towards a neighbouring Pd", "isotope": "69Ga", "quadrupole_coupling_size_MHz": 12.8, "highest_NQR_line_MHz": 6.46}}}, "ground_state": {"method": "r²SCAN", "program": "our DFT code", "energy_above_hull_meV_per_atom": 30, "magnetic_order": "none"}, "notes_on_the_results": {"notes": ["By Löwdin's projections, Ga's p orbital along the axis of Vzz holds 0.71 electrons, and the two across it 0.72 each on average. These counts move charge from anions to cations, so they compare only between sites with like neighbours, and to about 0.03 electron. In our tests an imbalance of under 0.2 electron followed the gradient poorly.", "The gradient at Pd1, Pd2 and Pd3 is what is left of large parts that cancel. In our repeats of gradients over 0.3 × 10²¹ V/m² that passed our other checks, our DFT code's and VASP's sizes differed by over a quarter at 3 of 36 sites of Pd and 12 of 55 of Pt.", "At Sr1, Sr2, Sr3, Pd1, Pd2 and Pd3, a coarser mesh of k-points may change the gradient by up to a quarter, or by 0.04 × 10²¹ V/m² where it is small."]}, "run_times": {"this_property": ["Our DFT code, r²SCAN single point with electric field gradients, 2 runs (14 atoms): 22 s (288 k-points) and 41 s (720 k-points) on 16 vCPUs (AMD EPYC).", "Our DFT code, r²SCAN single point (14 atoms, 288 k-points): 31 s on 16 vCPUs (AMD EPYC).", "Together these used 25 vCPU-minutes."]}}